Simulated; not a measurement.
{"property": "hyperfine couplings of a paramagnetic defect, as ESR and ENDOR would see them", "host": "wurtzite AlN", "formula": "AlN", "defect": "vanadium (V, which isn't a vacancy) on a site of Al", "symbol": "V_Al", "charge": 0, "spin_S": "1", "method": "Every coupling is calculated by DFT, and not measured, in the plane-wave PAW program VASP 6.6.1 (a patched build), with the tensors as in Szász, Hornos, Marsman and Gali (Phys. Rev. B 88, 075202). Each is under its method's name: the screened hybrid HSE06; DD-PBE0, an unscreened hybrid with a share of 1/ε∞ = 0.236 of exact exchange (with ε∞ from r²SCAN in our DFT code); the meta-GGA r²SCAN; or the GGA PBEsol. With less exact exchange a trapped carrier tends to spread further. The cell has 160 sites, on r²SCAN's lattice from our DFT code, with the Γ point alone, a cutoff of 400 eV and the PAW files Al_GW, N and V_pv. The starting structure and the spin came from an earlier search over sites, shapes and spins, in r²SCAN and HSE06 in our DFT code. HSE06 relaxed it at that spin, aiming at forces under 0.05 eV/Å. Each method was then made self-consistent at that one structure and spin, from HSE06's orbitals. To show the one k-point's error, which is probably smaller in the hybrids, PBEsol was also run on a 2×2×2 Monkhorst–Pack mesh. The contact term includes VASP's perturbative term for the core's polarisation at N and V, which VASP finds with a GGA's potential in every method. It leaves out the frozen core's polarisation at Al. No zero-field splitting is given, since this method can't give one for spins on heavier atoms or on separate anions. The calculation is scalar-relativistic, with no spin–orbit coupling, and so has no g shift and no orbital term. It has no vibrations either. Nuclear spins, moments and abundances are from EasySpin's table, after Stone (IAEA INDC(NDS)-0658 and 0650). For V the quadrupole moment is from Stone's later table (INDC(NDS)-0833).", "lab_check": "For transition-metal guests' own nuclei, the method missed its check against 28 measured couplings: HSE06's median error in a coupling's size was 39%, with 8 within 30%. DD-PBE0's was 39%, r²SCAN's 51% and PBEsol's 48%. Even the 16 d³ and d⁵ ions of V to Fe, which have little orbital moment, were all too small in size in HSE06, by 30 to 57%. The 5 d⁷ and d⁸ ions of Co, Ni and Cu, whose orbital term is left out, were all too large, by 15 to 216%. For nuclei other than transition-metal guests' own, the method passed its check against 73 measured couplings of 45 centres: HSE06's median error in a coupling's size was 7%, with 65 within 30%. DD-PBE0's was 7%, r²SCAN's 10% and PBEsol's 19%. HSE06's median error in 16 measured quadrupole couplings' sizes was 8%, and 58 of 71 centres had the point group of their source's model. Signs weren't checked, and many of the measured values were read from abstracts or from others' tables. Another 8 measured centres have no finished calculation.", "known_error": "In tests in HSE06 on a few centres, the largest coupling of the atom with the most spin changed by up to 7% in a cell twice as large (5 centres, in SiC, AlN, Si₃N₄ and HfO₂), by up to 3% with a higher cutoff and finer grids (9 centres), and by under 1% when relaxed further (10). In the first two of those tests, weaker couplings changed by up to 11% and 6%. All of those were at the Γ point. For five more centres in smaller cells of InGaZnO₄, In₂O₃ and ZnO, three of them at a mean-value point, the higher cutoff and finer grids changed none by over 4%. In narrower gaps the spin reaches further, and the errors are larger: for Se⁺ in Si, in PBEsol, 512 sites on a mesh changed the nearest Si's coupling by about 20%, and a weaker one by over a factor of two. Each PAW file was tested on a few small radicals or free ions, against all-electron X2C in PySCF in the same functional, with the coupling's operator by our own code. Each isotope below has VASP's error in a for the worst test with s-like spin, and for the worst with pure p or d spin, whose a comes from polarisation alone, where there was such a test. Those errors are percentages of the all-electron HSE06 value, and a positive one lies on the side away from zero. With p or d spin, much of r²SCAN's and PBEsol's difference from HSE06 in a is this error in the core's treatment, so b and the atoms' spins compare the functionals more fairly. The field gradients weren't tested in that way. Quadrupole couplings of B, Zn, Ga, Ge and In may be somewhat off. Searching 47 defects again, with three times the random moves, found a state that was over 0.1 eV lower at 5 of their 154 stable charges (3%), all in oxides.", "definitions": "Couplings are for H = S·A·I, with the state's whole spin S, and include the sign of the isotope's magnetic moment. The isotropic part a is the contact term. The axial part b is half of the dipolar principal value of largest size, so an axial tensor has a + 2b along its axis and a − b across it. At g = 2, 28.0 MHz splits a line by 1 mT. Vzz is the electric field gradient's principal value of largest size, and η is |Vxx − Vyy|/|Vzz|. In the methods other than HSE06, b and Vzz are from the principal values whose axes lie nearest to HSE06's. An atom's spin is the net spin, in electrons, of all the space that is nearer to it than to any other atom, so a vacancy's is shared among its neighbours. The parts by angular momentum are those within its PAW sphere, which misses much of a diffuse orbital and can take in some of a neighbour's. Places are in Å from the defect's middle. They and the axes are in the Cartesian frame of the primitive cell below. A small v is a vacancy.", "notes": ["Spin lies in the d shell of V. Except in high-spin d⁵ and octahedral d³, the missing orbital term can change its couplings by up to a factor of three, or even their sign.", "The quadrupole coupling of Al may be somewhat too small, through its PAW file."], "structure_in_HSE06": {"in_words": "One V lies on a 4-fold site of Al, with 4 N at 1.96 to 2.01 Å.", "atoms_as_element_x_y_z_spin": ["V 0.00 0.00 0.00 1.85", "N 1.63 0.94 -0.56 0.02", "N -1.63 0.94 -0.56 0.02", "N 0.00 -1.89 -0.56 0.02", "N 0.00 0.00 2.01 0.02"]}, "spin_on_all_atoms_by_element": {"HSE06": {"Al": 0.06, "N": 0.09, "V": 1.85}, "DD-PBE0": {"Al": 0.06, "N": 0.09, "V": 1.85}, "r²SCAN": {"Al": 0.07, "N": 0.1, "V": 1.82}, "PBEsol": {"Al": 0.1, "N": 0.13, "V": 1.77}, "PBEsol on the mesh": {"Al": 0.1, "N": 0.13, "V": 1.77}}, "isotopes": {"⁵¹V": {"I": "7/2", "γ/2π_MHz/T": 11.213, "Q_barn": -0.052, "natural_abundance_percent": 99.75, "tests_on_radicals": {"with pure d spin": {"all_electron_a_in_HSE06_MHz": -278, "VASP's_error_percent": {"HSE06": 1, "PBEsol": 5}}}}, "²⁷Al": {"I": "5/2", "γ/2π_MHz/T": 11.103, "Q_barn": 0.1466, "natural_abundance_percent": 100.0, "tests_on_radicals": {"with s-like spin": {"all_electron_a_in_HSE06_MHz": 640, "VASP's_error_percent": {"HSE06": -1, "r²SCAN": -5, "PBEsol": 0}}, "with pure p spin": {"all_electron_a_in_HSE06_MHz": -118, "VASP's_error_percent": {"HSE06": 4, "r²SCAN": 11, "PBEsol": -4}}, "VASP's_error_in_b_in_HSE06_percent": 0}}, "¹⁴N": {"I": "1", "γ/2π_MHz/T": 3.078, "Q_barn": 0.02044, "natural_abundance_percent": 99.632, "tests_on_radicals": {"with s-like spin": {"all_electron_a_in_HSE06_MHz": 127, "VASP's_error_percent": {"HSE06": 2, "r²SCAN": 13, "PBEsol": 5}}, "with pure p spin": {"all_electron_a_in_HSE06_MHz": 26.2, "VASP's_error_percent": {"HSE06": 6, "r²SCAN": 67, "PBEsol": 22}}, "VASP's_error_in_b_in_HSE06_percent": 3}}}, "about_the_shells": "No symmetry was imposed on the runs. The approximate point group has those of the crystal's operations that keep the nearby atoms within 0.07 Å (0.2 Å in a flexible network, if its bonds match), and the main spins and their couplings within 15%, in HSE06 or on a mesh if one was run. Spins and tensors are averaged over it, since the supercell and its k-point often have less symmetry than the defect. Where they split like nuclei by more than that, the group found is too low. A shell is the nuclei of one element that lie about as far from the defect's middle and whose principal values match within about 5% of the largest, by symmetry or by chance. Its values are their mean, and its place, neighbours and axis are those of one of them. Only the defect's own atoms, those with the most spin and the most strongly coupled are given, and none that lies nearly as close to the defect's image in the next cell. The values are for one frozen structure, whose spin can be gathered on fewer atoms than ESR finds. A real centre that hops or tunnels between like distortions shows their average, and one on another of the host's sites may differ.", "approximate_point_group": "C3v", "shells": [{"nucleus": "⁵¹V", "count": 1, "role": "the defect's own and the one with the most spin in HSE06", "place_Å": "0.00 0.00 0.00", "neighbours": "4 N at 1.96 to 2.01 Å", "spin_on_each_atom": {"HSE06": 1.853, "DD-PBE0": 1.848, "r²SCAN": 1.825, "PBEsol": 1.766, "PBEsol on the mesh": 1.766}, "spin_in_its_sphere_in_HSE06": {"s": 0.013, "p": 0.009, "d": 1.806}, "isotropic_a_MHz": {"HSE06": -93.9, "DD-PBE0": -94.6, "PBEsol": -85.3, "PBEsol on the mesh": -84.9}, "core's_part_of_a_in_HSE06_MHz": -230, "axial_b_MHz": {"HSE06": 12.1, "DD-PBE0": 12.1, "r²SCAN": 11.8, "PBEsol": 13.1, "PBEsol on the mesh": 13.2}, "principal_values_in_HSE06_MHz": [-106, -106, -69.7], "axis_of_b_in_HSE06": "0.00 0.00 1.00", "quadrupole_coupling_eQVzz/h_MHz": {"HSE06": -0.13, "DD-PBE0": -0.14, "r²SCAN": -0.22, "PBEsol": 0.09, "PBEsol on the mesh": 0.14}}, {"nucleus": "²⁷Al", "count": 3, "place_Å": "0.00 -1.82 -2.44", "from_the_nearest_atom_with_the_most_spin_Å": 3.05, "neighbours": "4 N at 1.88 to 1.90 Å", "spin_on_each_atom": {"HSE06": 0.004, "DD-PBE0": 0.004, "r²SCAN": 0.005, "PBEsol": 0.006, "PBEsol on the mesh": 0.006}, "spin_in_its_sphere_in_HSE06": {"s": 0.002, "p": 0.002, "d": 0.001}, "isotropic_a_MHz": {"HSE06": 8.39, "DD-PBE0": 8.53, "r²SCAN": 9.58, "PBEsol": 11.2, "PBEsol on the mesh": 11.0}, "axial_b_MHz": {"HSE06": 0.83, "DD-PBE0": 0.83, "r²SCAN": 0.8, "PBEsol": 0.79, "PBEsol on the mesh": 0.79}, "principal_values_in_HSE06_MHz": [10.0, 7.78, 7.33], "axis_of_b_in_HSE06": "0.00 0.32 0.95", "quadrupole_coupling_eQVzz/h_MHz": {"HSE06": 1.69, "DD-PBE0": 1.69, "r²SCAN": 1.72, "PBEsol": 1.81, "PBEsol on the mesh": 1.75}, "η_in_HSE06": 0.73}, {"nucleus": "²⁷Al", "count": 6, "place_Å": "1.57 2.71 0.06", "from_the_nearest_atom_with_the_most_spin_Å": 3.13, "neighbours": "4 N at 1.88 to 1.90 Å", "spin_on_each_atom": {"HSE06": 0.005, "DD-PBE0": 0.005, "r²SCAN": 0.006, "PBEsol": 0.007, "PBEsol on the mesh": 0.007}, "spin_in_its_sphere_in_HSE06": {"s": 0.002, "p": 0.002}, "isotropic_a_MHz": {"HSE06": 7.53, "DD-PBE0": 7.66, "r²SCAN": 8.84, "PBEsol": 9.92, "PBEsol on the mesh": 9.49}, "axial_b_MHz": {"HSE06": 0.83, "DD-PBE0": 0.83, "r²SCAN": 0.83, "PBEsol": 0.82, "PBEsol on the mesh": 0.83}, "principal_values_in_HSE06_MHz": [9.19, 6.78, 6.61], "axis_of_b_in_HSE06": "0.26 0.95 0.15", "quadrupole_coupling_eQVzz/h_MHz": {"HSE06": 1.75, "DD-PBE0": 1.75, "r²SCAN": 1.71, "PBEsol": 1.64, "PBEsol on the mesh": 1.62}, "η_in_HSE06": 0.41}, {"nucleus": "²⁷Al", "count": 3, "place_Å": "0.00 -1.80 2.55", "from_the_nearest_atom_with_the_most_spin_Å": 3.12, "neighbours": "4 N at 1.88 to 1.90 Å", "spin_on_each_atom": {"HSE06": 0.005, "DD-PBE0": 0.005, "r²SCAN": 0.006, "PBEsol": 0.01, "PBEsol on the mesh": 0.009}, "spin_in_its_sphere_in_HSE06": {"s": 0.001, "p": 0.002, "d": 0.001}, "isotropic_a_MHz": {"HSE06": 4.11, "DD-PBE0": 4.16, "r²SCAN": 4.55, "PBEsol": 4.84, "PBEsol on the mesh": 5.0}, "axial_b_MHz": {"HSE06": 0.61, "DD-PBE0": 0.61, "r²SCAN": 0.57, "PBEsol": 0.54, "PBEsol on the mesh": 0.55}, "principal_values_in_HSE06_MHz": [5.34, 3.68, 3.31], "axis_of_b_in_HSE06": "0.00 0.83 -0.55", "quadrupole_coupling_eQVzz/h_MHz": {"HSE06": 1.9, "DD-PBE0": 1.9, "r²SCAN": 1.88, "PBEsol": 1.89, "PBEsol on the mesh": 1.84}, "η_in_HSE06": 0.47}, {"nucleus": "¹⁴N", "count": 1, "place_Å": "0.00 0.00 2.01", "from_the_nearest_atom_with_the_most_spin_Å": 2.01, "neighbours": "3 Al at 1.88 Å and 1 V at 2.01 Å", "spin_on_each_atom": {"HSE06": 0.025, "DD-PBE0": 0.026, "r²SCAN": 0.03, "PBEsol": 0.035, "PBEsol on the mesh": 0.035}, "spin_in_its_sphere_in_HSE06": {"s": -0.002, "p": -0.001}, "isotropic_a_MHz": {"HSE06": -2.9, "DD-PBE0": -2.88, "r²SCAN": -1.75, "PBEsol": -3.11, "PBEsol on the mesh": -3.1}, "core's_part_of_a_in_HSE06_MHz": -0.07, "axial_b_MHz": {"HSE06": -0.44, "DD-PBE0": -0.44, "r²SCAN": -0.43, "PBEsol": -0.49, "PBEsol on the mesh": -0.5}, "principal_values_in_HSE06_MHz": [-3.78, -2.46, -2.46], "axis_of_b_in_HSE06": "0.00 0.00 1.00", "quadrupole_coupling_eQVzz/h_MHz": {"HSE06": 0.0, "DD-PBE0": 0.0, "r²SCAN": 0.06, "PBEsol": 0.12, "PBEsol on the mesh": 0.1}}, {"nucleus": "¹⁴N", "count": 3, "place_Å": "0.00 -1.89 -0.56", "from_the_nearest_atom_with_the_most_spin_Å": 1.97, "neighbours": "3 Al at 1.87 to 1.89 Å and 1 V at 1.97 Å", "spin_on_each_atom": {"HSE06": 0.019, "DD-PBE0": 0.019, "r²SCAN": 0.021, "PBEsol": 0.026, "PBEsol on the mesh": 0.026}, "spin_in_its_sphere_in_HSE06": {"s": -0.002, "p": -0.004}, "isotropic_a_MHz": {"HSE06": -2.92, "DD-PBE0": -2.9, "r²SCAN": -1.9, "PBEsol": -2.92, "PBEsol on the mesh": -2.92}, "core's_part_of_a_in_HSE06_MHz": 0.04, "axial_b_MHz": {"HSE06": -0.41, "DD-PBE0": -0.41, "r²SCAN": -0.47, "PBEsol": -0.45, "PBEsol on the mesh": -0.45}, "principal_values_in_HSE06_MHz": [-3.75, -2.85, -2.18], "quadrupole_coupling_eQVzz/h_MHz": {"HSE06": -0.21, "DD-PBE0": -0.21, "r²SCAN": -0.12, "PBEsol": -0.08, "PBEsol on the mesh": -0.09}, "η_in_HSE06": 0.86}], "agreement_between_methods": {"about": "Each is against HSE06. The overlap is 1 − Σ|s − s′|/Σ(|s| + |s′|) over all atoms, and is 1 where their spins are the same. The counts and the mean are over the shells above that have a principal value of 5 MHz or more in HSE06, and the mean is of the changes' sizes, in the principal value whose axis lies nearest to that of HSE06's largest. DD-PBE0 has nearly HSE06's share of exact exchange in this host, so their agreement is little test.", "DD-PBE0": {"overlap_of_the_atoms'_spins": 1.0, "shells_with_the_same_sign_of_a": "4 of 4", "same_strongest_shell": true, "mean_change_in_the_largest_principal_value_percent": 1}, "r²SCAN": {"overlap_of_the_atoms'_spins": 0.99, "shells_with_the_same_sign_of_a": "4 of 4", "same_strongest_shell": true, "mean_change_in_the_largest_principal_value_percent": 18}, "PBEsol": {"overlap_of_the_atoms'_spins": 0.96, "shells_with_the_same_sign_of_a": "4 of 4", "same_strongest_shell": true, "mean_change_in_the_largest_principal_value_percent": 18}}, "host_crystal": {"space_group": "P6_3mc", "primitive_cell_Å": ["3.1071 0.0000 0.0000", "-1.5536 2.6908 0.0000", "0.0000 0.0000 4.9789"], "supercell_matrix": [[-4, 0, 0], [1, -2, 2], [2, 5, 0]], "nearest_image_Å": 12.4}, "run_times": ["a rough start in PBEsol or PBEsol+U, an HSE06 relaxation, and the couplings in HSE06 and then in the three other methods, and in PBEsol on a mesh, in VASP (160 atoms): 2,543 s on 16 vCPUs (Intel Xeon)."]}